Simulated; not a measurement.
{"formula": "Ag2Mo2O7", "space_group": "P-1", "property": "relaxed structure and ground state", "method": {"name": "r²SCAN+D4", "program": "dft", "in_general": "The crystal is relaxed with density functional theory in a plane-wave PAW code, using r²SCAN+D4, with spin. That is r²SCAN, a meta-GGA functional, with the D4 correction for dispersion forces. DFT starts from a learned potential's guess (PET-MAD or PET-OMat) where that lies near the starting structure, and from the starting structure too where the guess goes far. A few collinear magnetic orders are tried wherever a moment survives, and the relaxation keeps the starting symmetry unless such an order lowers it. All this is at 0 K, for perfectly ordered crystals, without zero-point energy, spin–orbit coupling or a Hubbard U. D4 adds an attraction between pairs of atoms, whose strength goes by their elements, their numbers of neighbours and their estimated charges, and a term for triples. For many elements the pairs' strength can change abruptly with the number of neighbours, which put steps of up to 40 meV per atom in the energies of their measured crystals as we scaled the cells. Such steps turned up with Be, Na, Mg, K, Ca, Cr, Mn, Fe, Co, Ni, Rb, Sr, Tc, Ru, Pd, In, Sn, Cs, Ba, Eu, Re, Os, Tl and Pb, though seldom with some of them. Smaller ones, of up to about 7 meV per atom, also turned up with some of the other elements, most often Mo and W."}, "structure": {"cell": {"a": 6.071, "b": 7.441, "c": 7.644, "alpha": 111.59, "beta": 92.2, "gamma": 113.83}, "sites": [["Ag", "2i", 0.1951, 0.2051, 0.2201], ["Ag", "2i", 0.2209, 0.7241, 0.5419], ["Mo", "2i", 0.245, 0.7332, 0.0484], ["Mo", "2i", 0.3309, 0.3276, 0.7458], ["O", "2i", 0.0748, 0.3793, 0.8907], ["O", "2i", 0.1476, 0.7612, 0.8462], ["O", "2i", 0.1655, 0.0514, 0.6628], ["O", "2i", 0.2545, 0.3954, 0.5639], ["O", "2i", 0.3541, 0.6354, 0.2678], ["O", "2i", 0.378, 0.9958, 0.2287], ["O", "2i", 0.4914, 0.33, 0.0301]], "relaxed_in": "r²SCAN+D4", "starting_structure": "a measured one from the Crystallography Open Database", "before_relaxation": {"space_group": "P-1", "cell": {"a": 6.095, "b": 7.501, "c": 7.681, "alpha": 110.4, "beta": 93.3, "gamma": 113.5}, "sites": [["Ag", "2i", 0.2155, 0.2216, 0.2331], ["Ag", "2i", 0.2273, 0.7375, 0.5378], ["Mo", "2i", 0.2421, 0.7284, 0.0444], ["Mo", "2i", 0.3292, 0.3298, 0.7517], ["O", "2i", 0.0767, 0.3845, 0.8954], ["O", "2i", 0.1474, 0.7607, 0.8422], ["O", "2i", 0.1593, 0.0566, 0.6684], ["O", "2i", 0.2477, 0.4015, 0.5714], ["O", "2i", 0.3591, 0.6328, 0.2653], ["O", "2i", 0.3736, 0.9849, 0.2223], ["O", "2i", 0.4912, 0.3297, 0.03]]}}, "values": {"volume_Å3_per_atom": 13.02, "density_g_per_cm3": 6.02, "formation_energy_eV_per_atom": -1.625, "band_gap_eV": 2.0, "least_direct_gap_eV": 2.04, "magnetic_order": "none"}, "measured": ["Measured at an unlisted temperature: a = 6.095 Å, b = 7.501 Å, c = 7.681 Å, α = 110.40°, β = 93.30° and γ = 113.50° (Journal of the Chemical Society. Dalton Transactions, Inorganic Chemistry, page 1316, 1976; COD 4027813). The relaxed volume is 2.5% smaller. In the measured cell, the relaxed fractional coordinates put every atom within 0.14 Å of its measured place."], "notes_on_the_results": {"notes": ["Relaxed Ag₂Mo₂O₇: space group P-1, 22 atoms in the primitive cell, 13.02 Å³ per atom, 6.02 g/cm³", "Neighbours: Ag1 has 6 O at 2.25 to 2.82 Å [1 more O at 3.27 Å]. Ag2 has 6 O at 2.24 to 2.64 Å and 1 Ag at 3.13 Å. Mo1 has 6 O (4 at 1.74 to 1.93 and 2 at 2.20 to 2.23 Å) [MoO₆ octahedron, uneven bonds, angles 73 to 107°]. Mo2 has 6 O at 1.72 to 2.34 Å [MoO₆ octahedron, uneven bonds, angles 72 to 107°]. O1 has 3 Mo (1 at 1.93, 1 at 2.02 and 1 at 2.20 Å). O2 and O6 have 1 Mo at 1.74 to 1.75 Å and 2 Ag at 2.25 to 2.50 Å. O3 has 1 Mo at 1.72 Å and 2 Ag at 2.43 and 2.70 Å. O4 has 1 Mo at 1.75 Å and 3 Ag (1 at 2.41, 1 at 2.60 and 1 at 2.64 Å). O5 has 2 Mo at 1.83 and 2.23 Å and 2 Ag at 2.24 and 2.82 Å. O7 has 3 Mo (1 at 1.90, 1 at 2.24 and 1 at 2.34 Å) and 1 Ag at 2.46 Å. The shortest Mo–Mo distance is 3.23 Å and Ag–Mo 3.41 Å.", "DFT ends in this structure both from the starting structure and from a learned potential's guess.", "Formation energy: −1.625 eV per atom, from fcc Ag (space group Fm-3m), bcc Mo (space group Im-3m) and O₂ molecules.", "Magnetism: no moments survive from a start with parallel spins.", "Band gap (r²SCAN+D4): 2.00 eV, indirect, from the zone-boundary point k = (0.5, 0, −0.5) to a point near k = (0.43, −0.33, 0.53). The least direct gap is 2.04 eV, at a point near k = (−0.46, 0.16, 0.47). Here k is in the reciprocal axes of the conventional cell."]}, "run_times": {"this_calculation": ["The learned potential PET-MAD, first guess at the structure, which DFT may not use (22 atoms): 15 s on 4 vCPUs (AMD EPYC).", "r²SCAN+D4 single point, 3 runs (22 atoms): from 9 s to 16 s (both of those: 36 k-points, spin-polarised) on 16 vCPUs, summing to 35 s.", "r²SCAN+D4 relaxation, 2 runs (22 atoms): 15 s (36 k-points, 10 steps) and 16 s (24 k-points, 7 steps) on 16 vCPUs (Intel Xeon).", "r²SCAN+D4 single point with band energies, 2 runs (22 atoms, 36 k-points): 11 s (bands at 61 k-points) and 58 s (bands at 156 k-points) on 16 vCPUs (Intel Xeon).", "Together these used 37 vCPU-minutes."]}}